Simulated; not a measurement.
{"formula": "HoMoB4", "space_group": "Pbam", "property": "relaxed structure and formation energy", "method": {"name": "r²SCAN", "program": "our DFT code", "known_error": "On compounds of trivalent lanthanides with 4f in the core in our tests, it missed measured volumes by 1.5% and five formation enthalpies by 0.1 eV per atom on average. Its competing phases and elements may have used one too. Put on one zero, their energies agreed within 0.13 meV per atom in nine of ten, but about one magnetic run in fifty ended in another state."}, "notes": ["A learned potential took the relaxation's first steps, and DFT finished it. No distortion of lower symmetry was looked for, except any that an order of spins or orbitals brings, so the crystal may be unstable against one.", "The hull is built from a list of measured and predicted phases of these elements, in the same method. Most of those were relaxed by a learned potential and then loosely by DFT, which in a few left the potential's cell as it was.", "A label such as B1 counts that element's sites, in the structure's order.", "Our list of phases has no other structure of this formula, so none was compared.", "Ho is calculated as trivalent, with its 4f electrons held in the core, so their moment and levels are left out. Its PAW file is pslibrary's, regenerated with an added f projector that was set by agreement with VASP.", "In an intermetallic compound, boride, carbide or silicide of a transition metal, the gap in r²SCAN can be too wide as well as too narrow."], "caution": "Some of these results are doubtful; see the notes after them.", "structure": {"cell": {"a": 6.003, "b": 11.597, "c": 3.609}, "sites": [["Ho", "4g", 0.1274, 0.1494, 0], ["Mo", "4g", 0.129, 0.4168, 0], ["B", "4h", 0.0238, 0.6937, 0.5], ["B", "4h", 0.1142, 0.5476, 0.5], ["B", "4h", 0.1333, 0.9682, 0.5], ["B", "4h", 0.2132, 0.8139, 0.5]], "relaxed_in": "r²SCAN", "before_relaxation": {"source": "a calculated one from the Materials Project", "space_group": "Pbam", "cell": {"a": 6.021, "b": 11.635, "c": 3.616}, "sites": [["Ho", "4g", 0.1269, 0.1499, 0], ["Mo", "4g", 0.1299, 0.4163, 0], ["B", "4h", 0.0241, 0.6936, 0.5], ["B", "4h", 0.1146, 0.5475, 0.5], ["B", "4h", 0.1329, 0.9679, 0.5], ["B", "4h", 0.2131, 0.8135, 0.5]]}}, "values": {"formation_energy_eV_per_atom": -0.695, "energy_above_hull_meV_per_atom": 0, "band_gap_eV": 0.31, "gap_is_direct": false, "least_direct_gap_eV": 0.46, "density_g_per_cm3": 8.04, "volume_Å3_per_atom": 10.47, "magnetic_order_without_4f_moments": "none", "dimensions_of_bonding": 3, "is_polar": false, "nearest_neighbours_Å": {"B–B": 1.76, "Mo–B": 2.36, "Ho–B": 2.66}, "neighbours": {"Ho": "14 B at 2.66 to 2.81 Å, 4 Mo at 3.07 to 3.11 Å and 2 Ho at 3.61 Å", "Mo": "10 B (6 at 2.36, 2 at 2.38 and 2 at 2.40 Å), 1 Mo at 2.47 Å and 4 Ho at 3.07 to 3.11 Å", "B1": "3 B (1 at 1.78, 1 at 1.80 and 1 at 1.87 Å), 2 Mo at 2.40 Å and 4 Ho (2 at 2.72 and 2 at 2.81 Å)", "B2": "3 B (1 at 1.76, 1 at 1.77 and 1 at 1.78 Å), 4 Mo at 2.36 Å and 2 Ho at 2.66 Å", "B3": "3 B (1 at 1.76, 1 at 1.77 and 1 at 1.85 Å), 2 Mo at 2.38 Å and 4 Ho (2 at 2.75 and 2 at 2.77 Å)", "B4": "3 B (1 at 1.80, 1 at 1.85 and 1 at 1.87 Å), 2 Mo at 2.36 Å and 4 Ho (2 at 2.76 and 2 at 2.79 Å)"}, "lowest_mixture_of_other_formulas": [{"formula": "HoMoB3", "space_group": "P2_1/m", "share_of_atoms": 0.417, "formation_energy_eV_per_atom": -0.68, "structure_is_from": "the Materials Project"}, {"formula": "HoMo3B7", "space_group": "Pnma", "share_of_atoms": 0.306, "formation_energy_eV_per_atom": -0.601, "structure_is_from": "the Materials Project"}, {"formula": "HoB4", "space_group": "P4/mbm", "share_of_atoms": 0.278, "formation_energy_eV_per_atom": -0.667, "structure_is_from": "the Materials Project"}], "energy_above_that_mixture_meV_per_atom": -43}, "notes_on_the_results": {"notes": ["With a gap as narrow as this crystal's, r²SCAN can put the wrong valley lowest, as it does in Ge.", "The formation energy is relative to hcp Ho (with weak ferromagnetic 5d moments in r²SCAN; another order or stacking of that metal may lie slightly lower), bcc Mo and α-rhombohedral B.", "The relaxed crystal is itself among the listed phases, one from the Materials Project, and the Materials Project or the COD lists a sample in its space group.", "Formation energies here have false steps from one lanthanide to the next. The energy above the hull mostly cancels these steps. These calculations overstate the lanthanides' contraction. In our r²SCAN tests against measured cells, insulators' volumes were typically 2% too large with Pr or Nd and 1 to 2% too small with Dy to Tm, against 0.5% too large with Y, La or Lu.", "No moments survive from a start with parallel spins.", "The band gap is indirect, from a point near k = (0.27, 0, 0) to a point near k = (0.38, 0, 0.1). At their nearest, the two edges' k-points lie 0.21 Å⁻¹ apart. The least direct gap lies at a point near k = (0.3, 0, 0). Here k is in the reciprocal axes of the conventional cell."]}, "run_times": {"relaxation_and_ground_state": ["The learned potential PET-OMat, first guess at the structure, which DFT may not use (24 atoms): 10 s on 4 vCPUs (AMD EPYC).", "Our DFT code, r²SCAN single point, 2 runs (24 atoms): 20 s (48 k-points, spin-polarised) and 21 s (162 k-points) on 4 vCPUs (AMD EPYC).", "Our DFT code, r²SCAN single point (24 atoms, 192 k-points): 10 s on 16 vCPUs (AMD EPYC).", "Our DFT code, r²SCAN relaxation (24 atoms, 72 k-points, 6 steps): 10 s on 16 vCPUs (AMD EPYC).", "Our DFT code, r²SCAN single point with band energies, 3 runs (24 atoms, 135 k-points): from 7 s (bands at 7 k-points) to 13 s (bands at 128 k-points) on 16 vCPUs (AMD EPYC), summing to 29 s.", "Together these used 16 vCPU-minutes."]}}